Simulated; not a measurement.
{"step": "(CH3)3CNH2* → CH3C(CH2)(CH3)NH2* + H*", "covered_by": "NH*, 8 in the cell, or 7.9 a nm²", "face": "Rh(111)", "about": "Part of a network of reactions for the thermal atomic layer deposition of Rh on itself. The slab was cut from the crystal at rev-vdW-DF2's lattice (a = 3.811 Å), and is 6.6 Å thick, with its lowest 50% of atoms held. In rev-vdW-DF2's tests of this slab with Cl, CO and an adatom, a finer k-mesh than the energies' moved an energy of adsorption by up to 0.01 eV (0.6%), a wider cell (where the site was the same) by 0.04 eV (2.1%), and more held layers by 0.06 eV (3.0%), where the percentages are of those energies' mean size. The clean slab has no moment in rev-vdW-DF2, but r²SCAN+rVV10 has a magnetic state that is 3 meV an atom lower, which isn't used.", "method": "Plane-wave PAW DFT in our DFT code. rev-vdW-DF2 made the structures and vibrations, from starts that learned potentials proposed, and r²SCAN+rVV10, optB88-vdW and RPBE are single points on those structures. optB88-vdW is close kin to rev-vdW-DF2, so their agreement shows little. RPBE has no dispersion, so it binds large fragments too weakly, to the slab and to each other. A star marks what is adsorbed. Energies are electronic, with no zero-point energy unless they say so. PET-MAD ran with D3 dispersion. The slab is Rh64, with its lowest 32 atoms held, in a cell of 1.01 nm² by 25 Å, with a dipole correction. Its k-mesh is 2×2 shifted for structures and 3×3 shifted for energies, which are extrapolated from a Gaussian smearing of 0.2 eV. Each energy had a search for lower electronic states. rev-vdW-DF2's also tested for a magnet, and the other methods have spin only where it found one. In a bond or a structure the slab's atoms are marked (s) and the layer's (l), and z is from the slab's highest atom under the layer alone. Atoms count as bonded within 1.22 times the sum of their covalent radii plus 0.1 Å, and hollows of different stacking aren't told apart. Wavenumbers are with the slab held still, so by the reduced mass the stretch of a bond to one of its atoms is too low, by up to about half where that atom is much the lighter. The layer is held still too, so the stretch of a heavy atom's bond to one of its light atoms can be several times too low. The layer's copies are spectators, and whatever the equation names is added to them. Every structure has that same count, which stay whole on the slab but are arranged anew, and its energy is taken against the layer alone, as its own search arranged it, which needn't be the lowest way. What is added can squeeze the spectators into the rest of a small cell, which can cost more than on a wide face at this coverage. Only a metal atom that is added, bare or in a complex, may bond to spectators, and not if one of its ligands is their like. Any other bond to one counts as another species, and so as another step. Whether such a layer would form, or last at a process's temperature, isn't tested here. Each reactant and product is at its lowest found, in a cell of its own with the whole layer.", "the_layer_alone_in_rev-vdW-DF2": {"copies_by_their_bonds": {"N to 3 Rh": 8}}, "search": "The learned potential PET-MAD began 18 scans and 40 guesses with the bonds half made, tried tops in 112 further arrangements of the spectators, and refined the lowest. DFT tried 3 of its lowest paths, and a lower one may exist. Moves between sites, of the spectators too, are taken to be faster than the step.", "known_errors": ["Against 15 barriers of small molecules on Ru, Rh, Ir and NiAl, derived from measurements (three are those of functionals that match molecular beams, one of them RPBE), the mean absolute error was 0.41 eV (46% of the mean size) in rev-vdW-DF2, 0.50 (55%) in r²SCAN+rVV10, 0.35 (39%) in optB88-vdW and 0.16 (18%) in RPBE. On average rev-vdW-DF2 put the 7 from the gas 0.56 eV (77%) too low, the 5 splittings on the surface 0.29 eV (31%) too low and the 3 recombinations 0.28 eV (22%) too high. In rev-vdW-DF2, 29 differences between them of over 0.2 eV (0.87 on average) were 58% off, and 86% had the right sign. So rev-vdW-DF2 missed our pass mark (0.2 eV and 25%, with differences under 50% off and 85% right in sign). RPBE met it. Trends between faces are barely tested. No measured case had a halogen, a precursor or a large ligand, or was on Mo or a silicide.", "That check is of clean faces. Among spectators only two values were checked, water's binding among O on Ru and CO's barrier to burning among O on Rh (with 0.44 of a layer, against the measured 0.5), and the mean absolute error was 0.18 eV (20% of the mean size) in rev-vdW-DF2, 0.33 (37%) in r²SCAN+rVV10, 0.18 (21%) in optB88-vdW and 0.27 (30%) in RPBE. These are too few for a pass.", "A lower arrangement may exist. A fragment that is no step's reactant has seldom had such a start.", "Of 161 random states and tops on covered faces, a search twice as long from another seed found one lower by over 0.1 eV for 29 (18%), by 1.12 eV at most, and only a higher one for 25. It found one for 1 of the 2 that had none.", "In 14 random cases with no spin in the narrower cells, VASP's r²SCAN+rVV10 gave the saddles' heights over their two ends within 0.008 eV of this program's on average (1.0% of their mean size), and 0.04 eV at worst."], "outcome": "The top is a saddle that was converged on DFT's forces, with a negative curvature along its mode. DFT relaxations from its two sides gave the structures before and after it. Those could stop at 0.05 eV/Å, so either may be a shelf and no true minimum.", "top_above_the_reactants_eV": {"covered": {"rev-vdW-DF2": 1.61, "r²SCAN+rVV10": 1.36, "optB88-vdW": 1.8, "RPBE": 2.91, "range": "1.55 eV, 81% of their mean size (0.44 eV without RPBE)"}, "clean": {"rev-vdW-DF2": 0.64, "r²SCAN+rVV10": 0.6, "optB88-vdW": 0.75, "RPBE": 0.92}}, "top_above_the_free_molecule_eV": {"covered": {"rev-vdW-DF2": 1.06, "r²SCAN+rVV10": 0.71, "optB88-vdW": 1.13, "RPBE": 3.04, "range": "2.33 eV, 157% of their mean size (0.42 eV without RPBE)", "signs": "agree"}, "clean": {"rev-vdW-DF2": -0.8, "r²SCAN+rVV10": -1.06, "optB88-vdW": -0.75, "RPBE": 0.6}}, "rise_of_the_top_from_the_clean_face_eV": {"rev-vdW-DF2": 1.85, "r²SCAN+rVV10": 1.78, "optB88-vdW": 1.88, "RPBE": 2.43, "range": "0.65 eV, 33% of their mean size (0.10 eV without RPBE)", "signs": "agree"}, "rates": {"about": "By transition-state theory, at kT/h over the highest in free energy of the top and the two sides, with no tunnelling, diffusion or count of equivalent paths. Where two fragments meet, a constant is per site, and is to be multiplied by both coverages. The adsorbate's atoms vibrate harmonically on a rigid slab, with imaginary modes and those under 50 cm⁻¹ raised to that, which understates the entropy of what is loosely bound. They leave out the layer's own vibrations and the entropy of its arrangements. The products apart have no energy here, so no rise to them is counted.", "°C": [200, 300, 400], "forward": {"rev-vdW-DF2_zero_point_change_to_the_top_eV": -0.16, "rev-vdW-DF2_prefactor_over_the_top_at_300_°C_per_s": "2.2e+11", "log10_rate_constant_per_s": {"rev-vdW-DF2": [-4.1, -1.4, 0.5], "r²SCAN+rVV10": [-1.4, 0.8, 2.4], "optB88-vdW": [-6.1, -3.1, -0.9], "RPBE": [-17.9, -12.8, -9.2], "range": [16.5, 13.6, 11.6], "range_without_RPBE": [4.7, 3.9, 3.3]}}, "from_the_gas": {"about": "Of an ideal gas that is trapped at every collision, and then either leaves or takes this step, on 15 sites a nm². It assumes a free way to where the path begins, which may be a ready hole in the layer, so the real chance may be orders of magnitude lower.", "collisions_per_site_and_s_at_10_Pa": [9400.0, 8600.0, 7900.0], "log10_chance_per_collision_if_the_way_in_is_free": {"rev-vdW-DF2": [-15.6, -13.7, -12.4], "r²SCAN+rVV10": [-11.9, -10.7, -9.8], "optB88-vdW": [-16.3, -14.3, -12.9], "RPBE": [-36.7, -31.1, -27.2], "range": [24.8, 20.4, 17.4], "range_without_RPBE": [4.4, 3.6, 3.1]}}}, "in_rev-vdW-DF2": {"apart": {"(CH3)3CNH2*": "it lies clear of the slab", "H*": "H to 3 Rh"}, "along_the_path": {"before": {"eV_against_the_top_on_the_structures_mesh": -0.89, "parting_C1–H3_Å": 1.11, "bonded": "N to 1 Rh"}, "top": {"eV_against_the_top_on_the_structures_mesh": 0.0, "parting_C1–H3_Å": 1.53, "bonded": "C to 1 Rh; H to 2 Rh; N to 1 Rh"}, "after": {"eV_against_the_top_on_the_structures_mesh": -0.36, "parting_C1–H3_Å": 2.22, "bonded": "C to 1 Rh; H to 3 Rh; N to 1 Rh"}}, "at_the_top": {"bonds_to_the_slab_Å": {"C1–Rh(s)": [2.26], "H3–Rh(s)": [1.68, 2.0], "N14–Rh(s)": [2.18]}, "own_bonds_Å": {"C1–C5": 1.53, "C5–C6": 1.54, "C5–C10": 1.53, "C5–N14": 1.5}, "bader_charge_e": -0.01, "bader_charges_e": {"C1": -0.13, "C5": 0.34, "C6": 0.02, "C10": -0.0, "N14": -0.94}, "work_function_eV": {"the_layer_alone": 2.96, "with_it": 2.63}, "wavenumbers_cm-1": "903i 77 99 125 167 197 223 246 295 347 350 407 409 506 562 571 734 766 893 901 919 965 984 1021 1065 1079 1160 1208 1287 1337 1355 1377 1415 1420 1439 1444 1541 1635 2866 2916 2945 2955 2980 2989 2999 3014 3315 3387", "to_the_nearest_spectators_Å": ["H16–N(l) 2.19", "H4–H(l) 2.22", "H2–N(l) 2.37"], "structure_Å": "C1 0.00 0.00 2.17; H2 0.80 0.75 2.23; H3 -0.84 -0.64 1.07; H4 -0.89 0.42 2.67; C5 0.42 -1.29 2.89; C6 1.09 -0.94 4.22; H7 1.98 -0.31 4.06; H8 0.40 -0.39 4.87; H9 1.41 -1.85 4.76; C10 -0.77 -2.21 3.14; H11 -1.26 -2.50 2.19; H12 -1.52 -1.70 3.77; H13 -0.46 -3.13 3.67; N14 1.41 -2.03 2.04; H15 1.48 -3.01 2.33; H16 2.34 -1.61 2.14; Rh(s) 0.05 0.21 -0.08; Rh(s) -1.26 -2.07 -0.26; Rh(s) 1.35 -2.10 -0.14; N(l) 4.02 -0.64 1.13; H(l) -2.61 1.72 2.13; N(l) 2.62 1.80 1.12"}}, "notes": ["(CH3)3CNH2* is bound differently on the clean face (N to 1 Rh), so the two faces' values are of unlike states.", "In RPBE the reactant lies above the free molecule at this structure, so barriers and rates from that state mean little there."], "run_times": ["a search for a fragment's layers with the learned potential PET-MAD (104 atoms): 1,187 s on 16 vCPUs (AMD EPYC).", "anneals by molecular dynamics, and relaxations with a learned potential, and not DFT (80 atoms): 91 s on one shared H100.", "relaxations with a learned potential, and not DFT (80 atoms): 1 s on one shared H100.", "rev-vdW-DF2 relaxation of a slab in our DFT code, 5 runs (80 atoms): 41 to 70 s each on 16 vCPUs (AMD EPYC, Intel Xeon).", "rev-vdW-DF2 single point on a slab in our DFT code, with a search for lower electronic states, 4 runs (80 to 96 atoms): 19 to 432 s each on 16 vCPUs (AMD EPYC, Intel Xeon).", "a search for a fragment's poses with the learned potential PET-MAD (80 atoms): 501 s on 16 vCPUs (AMD EPYC).", "a search for a step's saddles with the learned potential PET-MAD, 2 runs (80 to 96 atoms): 1,353 to 2,043 s each on 16 vCPUs (AMD EPYC).", "a search for a fragment's poses among spectators with the learned potential PET-MAD (96 atoms): 425 s on 16 vCPUs (Intel Xeon).", "rev-vdW-DF2 search for a saddle and its ends in our DFT code, with the learned potential PET-MAD choosing the steps (96 atoms): 843 s on 16 vCPUs (AMD EPYC).", "r²SCAN+rVV10 single point on a slab in our DFT code, with a search for lower electronic states, 2 runs (80 to 96 atoms): 146 to 208 s each on 16 vCPUs (AMD EPYC, Intel Xeon).", "optB88-vdW single point on a slab in our DFT code, with a search for lower electronic states, 2 runs (80 to 96 atoms): 44 to 91 s each on 16 vCPUs (AMD EPYC, Intel Xeon).", "RPBE single point on a slab in our DFT code, with a search for lower electronic states, 2 runs (80 to 96 atoms): 35 to 69 s each on 16 vCPUs (AMD EPYC).", "rev-vdW-DF2 force constants of an adsorbate by finite differences in our DFT code, 3 runs (96 atoms): 578 to 1,204 s each on 16 vCPUs (AMD EPYC, Intel Xeon)."]}